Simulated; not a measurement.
{"formula": "Sc6AgIn5", "space_group": "Cmmm", "property": "relaxed structure and formation energy", "method": {"name": "r²SCAN", "program": "dft", "known_error": "On alloys and other crystals with few anions or none in our tests, it missed measured formation enthalpies by 0.05 eV per atom and volumes by 1.5% on average. Its competing phases and elements may have used any of our builds. Put on one zero, their energies agreed within 0.13 meV per atom in nine of ten, but about one magnetic run in fifty ended in another state."}, "notes": ["A learned potential took the relaxation's first steps, and DFT finished it. No distortion of lower symmetry was looked for, except any that an order of spins or orbitals brings, so the crystal may be unstable against one.", "The hull is built from a list of measured and predicted phases of these elements, in the same method. Most of those were relaxed by a learned potential and then loosely by DFT, which in a few left the potential's cell as it was.", "In our tests the cohesive energies of 22 transition metals missed by 0.4 eV per atom on average, and a compound carries its elements' errors in proportion.", "The states at the Fermi level are averaged over about 0.1 eV.", "A label such as Sc1 counts that element's sites, in the structure's order.", "The formation energy is relative to hcp Sc (ferromagnetic in r²SCAN, unlike the real metal; the moments lower that metal by about 40 meV per Sc atom), fcc Ag and tetragonal In.", "Our list of phases has no other structure of this formula, so none was compared.", "r²SCAN can give a metal moments that are too large, or that the real one lacks, and can choose the wrong order."], "values": {"formation_energy_eV_per_atom": -0.498, "energy_above_hull_meV_per_atom": 15, "cohesive_energy_eV_per_atom": 3.75, "band_gap_eV": 0.0, "states_at_fermi_level_per_eV_per_atom": 0.54, "unenhanced_sommerfeld_coefficient_mJ_per_K2_per_mol_of_atoms": 1.28, "density_g_per_cm3": 6.02, "volume_Å3_per_atom": 21.88, "magnetic_order": "antiferromagnetic", "kind_of_order_is_decided_in_this_method": true, "net_moment_μB_per_formula_unit": 0.0, "dimensions_of_bonding": 3, "is_polar": false, "nearest_neighbours_Å": {"Sc–In": 3.05, "Sc–Ag": 3.08}, "neighbours": {"Sc1": "6 In (2 at 3.05, 2 at 3.12 and 2 at 3.13 Å), 2 Ag at 3.08 Å and 4 Sc at 3.22 Å [cuboctahedron]", "Sc2": "1 Ag at 3.08 Å, 7 In at 3.09 to 3.13 Å and 4 Sc (2 at 3.22 and 2 at 3.24 Å) [cuboctahedron]", "Ag": "8 Sc at 3.08 Å and 4 In at 3.19 Å [cuboctahedron]", "In1": "8 Sc (4 at 3.11 and 4 at 3.12 Å) and 4 In at 3.23 Å [cuboctahedron]", "In2": "8 Sc (2 at 3.05, 4 at 3.09 and 2 at 3.13 Å), 2 Ag at 3.19 Å and 2 In at 3.29 Å [cuboctahedron]", "In3": "8 Sc (6 at 3.12 and 2 at 3.13 Å) and 4 In (2 at 3.22 and 2 at 3.23 Å) [cuboctahedron]"}, "lowest_mixture_of_other_formulas": [{"formula": "ScIn", "space_group": "P4/mmm", "share_of_atoms": 0.75, "formation_energy_eV_per_atom": -0.556, "structure_is_from": "the Materials Project"}, {"formula": "ScAg2", "space_group": "I4/mmm", "share_of_atoms": 0.125, "formation_energy_eV_per_atom": -0.292, "structure_is_from": "the Materials Project"}, {"formula": "Sc2In", "space_group": "P6_3/mmc", "share_of_atoms": 0.125, "formation_energy_eV_per_atom": -0.477, "structure_is_from": "the Materials Project"}], "energy_above_that_mixture_meV_per_atom": 15}, "structure": {"cell": {"a": 4.559, "b": 13.703, "c": 8.407}, "sites": [["Sc", "4k", 0, 0, 0.246], ["Sc", "8n", 0, 0.3339, 0.2474], ["Ag", "2b", 0.5, 0, 0], ["In", "2c", 0.5, 0, 0.5], ["In", "4i", 0, 0.1634, 0], ["In", "4j", 0, 0.1669, 0.5]], "relaxed_in": "r²SCAN", "before_relaxation": {"source": "a calculated one from the Alexandria database", "space_group": "Cmmm", "cell": {"a": 4.606, "b": 13.83, "c": 8.329}, "sites": [["Sc", "4k", 0, 0, 0.2468], ["Sc", "8n", 0, 0.3342, 0.247], ["Ag", "2b", 0.5, 0, 0], ["In", "2c", 0.5, 0, 0.5], ["In", "4i", 0, 0.1633, 0], ["In", "4j", 0, 0.1672, 0.5]]}}, "notes_on_the_results": {"notes": ["The relaxed crystal is itself among the listed phases, one from Alexandria."]}, "run_times": {"relaxation_and_ground_state": ["The learned potential PET-MAD, first guess at the structure, which DFT may not use (12 atoms): 15 s on 4 vCPUs (AMD EPYC).", "r²SCAN single point, 2 runs (12 atoms): 15 s (45 k-points, spin-polarised) and 15 s (162 k-points, light settings) on 4 vCPUs (AMD EPYC).", "r²SCAN single point, 39 runs (spin-polarised): from 9 s (12 atoms, 162 k-points, light settings) to 4.5 min (24 atoms, 96 k-points, light settings) on 16 vCPUs (AMD EPYC), summing to 23 min.", "r²SCAN relaxation, 3 runs (12 atoms, spin-polarised): from 24 s (144 k-points, 5 steps) to 36 s (324 k-points, 5 steps) on 16 vCPUs (AMD EPYC), summing to 95 s.", "r²SCAN single point with band energies (12 atoms, 384 k-points, bands at 166 k-points, spin-polarised): 51 s on 16 vCPUs (AMD EPYC).", "Together these used 6.7 vCPU-hours."]}}